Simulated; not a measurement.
{"material": "amorphous Ga₀.₅La₀.₅O₁.₀₉N₀.₂₇ on 4H-SiC", "family": "amorphous insulators on GaN and silicon carbide", "design": {"channel": "4H-SiC", "host": "Ga", "guest": "La", "share": 0.5, "nitrogen": 0.2}, "what": "band alignment of amorphous Ga₀.₅La₀.₅O₁.₀₉N₀.₂₇ on 4H-SiC(0001)", "method": "The line-up is the mean of 10 stacks in r²SCAN, and the insulator's edges are the median of 6 vibrating cells in dielectric-dependent PBE0. All were quenched with the learned potential PET-MAD. The channel's edges are HSE06's, with spin–orbit coupling. The code is our DFT code, but for the channel's lattice and spin–orbit shift and the permittivity, which are VASP's. The interfaces are abrupt, with no interlayer. A stack has a gap if r²SCAN gives it over 0.3 eV at its one k-point. The others are averaged in, and the barriers are unsound if they are the majority. The optical permittivity is from r²SCAN in VASP.", "check_against_measurements": {"summary": "Barriers for holes were compared with 18 photoemission values from three groups, mostly of simple oxides on GaN. A change of insulator within one group's values was 0.63 eV off, against 1.03 eV for predicting no change, but among the metal oxides alone it was hardly better than predicting no change. Barriers for electrons failed the same check (1.6 eV off, no better than no change), and oxynitrides, the interface's own dipole and the other properties are unchecked.", "properties": {"barrier for holes": {"bar": "missed, with an error in a change of 0.63 eV, where 0.5 was allowed and predicting no change gives 1.03", "least_change_taken_as_resolved": "0.65 eV"}}, "failed": {"barrier for electrons": "an error in a change of 1.63 eV, against a bar of 0.50 and 1.60 for predicting no change"}}, "known_limit": "Against 12 measured cases on GaN and SiC, ten of this method's conduction edges were within about 0.8 eV, as often high as low. MgO's was about 3 eV too low, and that of an oxide of Al and Ti 1.5 eV too high. So a change in the barrier for electrons between insulators was no better than predicting none.", "caveats": ["By our own rule, a cell is partly crystallised if its cations' strongest Bragg peak is over half a perfect crystal's. Glassy ones have 0.15 to 0.4 of it, and some lie between.", "The hybrid's gaps of these glasses can miss those of real films by about 2 eV either way. Silica's is 9.9 eV against a measured 8.9 (Afanas'ev and Stesmans, 2000), and MgO's barriers on GaN are 2.3 eV for holes and 0.1 for electrons, against a measured 1.2 and 2.8 (Supardan and colleagues, 2019)."], "percent_of_stacks_with_a_gap": 80.0, "channel_gap_ev": 3.137, "values": {"electron_barrier_ev": -0.02, "hole_barrier_ev": 1.1, "insulator_gap_ev": 4.217, "density_g_cm3": 5.726, "optical_permittivity": 4.22}, "standard_errors_of_sampling": {"electron_barrier_ev": 0.099, "hole_barrier_ev": 0.115, "insulator_gap_ev": 0.059, "density_g_cm3": 0.055, "optical_permittivity": 0.039}, "partly_crystallised_but_counted_with_the_rest": {"stacks": "0 of 10", "cells_of_the_glass": "0 of 6"}, "definitions": "The barrier for holes is the channel's valence edge less the insulator's, and that for electrons is the insulator's conduction edge less the channel's. By our own rule, the glass's valence edge passes over one filled level for every 20 anions, which in oxides usually puts it 0.2 to 0.7 eV under the highest, and with nitrogen can put it further. Its conduction edge passes over up to as many empty levels that are spread over fewer than ten atoms.", "run_times": ["r²SCAN and HSE06 on the channel's crystal in our DFT code (8 atoms): 8 s on 16 vCPUs (Intel Xeon).", "melt, quench and vibrations of the glass with PET-MAD, 6 runs (104 atoms): 1,537 to 4,148 s each on 4 vCPUs (AMD EPYC).", "r²SCAN relaxation of the glass in our DFT code, 6 runs (104 atoms): 262 to 788 s each on 16 vCPUs (Intel Xeon).", "levels of the glass in our DFT code, once with HSE06 and twice with dielectric-dependent PBE0, 6 runs (104 atoms): 551 to 705 s each on 16 vCPUs (Intel Xeon).", "melt and quench of the insulator on the channel with PET-MAD, 10 runs (278 atoms): 1,069 to 2,446 s each on 16 vCPUs (AMD EPYC).", "r²SCAN relaxation of the stack in our DFT code, 10 runs (374 atoms): 213 to 881 s each on 16 vCPUs (Intel Xeon)."]}